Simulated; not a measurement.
{"formula": "Zr3TeCl7", "space_group": "P3m1", "property": "orbital make-up of the electronic states", "method": {"name": "r²SCAN+rVV10, with Löwdin's projections of the states", "program": "our DFT code", "known_error": "In our tests on 61 crystals, our DFT code and VASP agreed within 0.05 eV on a centre and 1 point on a share nine times in ten, but another choice of orbitals often changes a share by 10 to 60% of itself, and typically moves a centre by 0.1 eV, or by 0.3 for an early metal's d and 0.7 for a metal's p."}, "notes": ["Our DFT code projects the states on free atoms' orbitals, made orthogonal by Löwdin's method, and our own script averages over energy, so counts and shares are approximate.", "A shell's centre is the mean energy of the middle 80% of its filled states, over all its element's atoms, and its marks are the means around their 10% and 90% points. Its count includes its share of the bonds, so a formally empty shell has one too.", "Energies are from the valence-band top, and states are counted down to −17 eV. A shell may have gaps between its marks, so its centre is a mean and needn't be a level. Weight in a distant band can pull a mark far out, and the centre too.", "The shares of the highest filled and the lowest empty state are means over any states that are degenerate with them. Those within 0.3 eV can differ, since a flatter band nearby can outweigh that state.", "The rest of the states lies in shells that aren't named, such as most elements' outer s, or in no orbital, as between the atoms. Most metals' empty p shells aren't projected on, so their neighbours' counts and shares take in part of that weight.", "These states are calculated without spin–orbit coupling, which would split Te 5p.", "The remaining notes are on the crystal's structure and ground state.", "Without a U, the gap in r²SCAN+rVV10 of a compound with moments on an open d shell can be several times too narrow.", "r²SCAN+rVV10 can choose the wrong magnetic order, or give one to a crystal that really has none."], "caution": "The crystal's structure or ground state is in some doubt; see the notes after the results.", "structure": {"cell": {"a": 7.306, "c": 6.601}, "sites": [["Zr", "3d", 0.1509, 0.8491, 0], ["Te", "1a", 0, 0, 0.3134], ["Cl", "1b", "1/3", "2/3", 0.7786], ["Cl", "3d", 0.4964, 0.5036, 0.2015], ["Cl", "3d", 0.8341, 0.1659, 0.7661]], "relaxed_in": "r²SCAN+rVV10", "starting_structure": "a calculated one from the Alexandria database"}, "values": {"filled_shells": {"Zr 4d": {"electrons_per_atom": 2.7, "centre_eV": null, "lower_mark_eV": null, "upper_mark_eV": -0.1}, "Te 5s": {"electrons_per_atom": 1.8, "centre_eV": -10.89, "lower_mark_eV": -10.9, "upper_mark_eV": -8.0}, "Te 5p": {"electrons_per_atom": 4.3, "centre_eV": -2.24, "lower_mark_eV": -4.2, "upper_mark_eV": -1.5}, "Cl 3p": {"electrons_per_atom": 5.4, "centre_eV": -4.69, "lower_mark_eV": -5.8, "upper_mark_eV": -3.4}}, "shares_within_0.3_eV_of_the_valence_band_top_percent": {"Zr 4d": 83, "Cl 3p": 9, "Te 5p": 5, "the rest": 3}, "shares_within_0.3_eV_of_the_conduction_band_bottom_percent": {"Zr 4d": 80, "Cl 3p": 8, "Te 5p": 7, "the rest": 4}, "shares_of_the_highest_filled_state_percent": {"Zr 4d": 82, "Cl 3p": 10, "Te 5p": 5, "the rest": 3}, "shares_of_the_lowest_empty_state_percent": {"Zr 4d": 80, "Cl 3p": 10, "Te 5p": 5, "the rest": 4}}, "ground_state": {"method": "r²SCAN+rVV10", "program": "our DFT code", "energy_above_hull_meV_per_atom": 5, "magnetic_order": "antiferromagnetic"}, "notes_on_the_results": {"notes": ["Part of Zr 4d lies far down, among the s bands, which pull its lower mark down to −10.1 eV, and can pull its centre too, which comes out at −3.40 eV, so neither is given as a value.", "The remaining notes are on the crystal's structure and ground state.", "In its magnetic order, a distortion shifts atoms by up to 0.01 Å, which is averaged out in the structure that is given."]}, "run_times": {"this_property": ["Our DFT code, r²SCAN+rVV10 single point with density of states (22 atoms, 60 k-points, 360-point k-mesh for the density of states, spin-polarised): 2.7 min on 16 vCPUs (AMD EPYC)."]}}